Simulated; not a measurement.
{"formula": "CoZr2S4", "space_group": "Cm", "property": "surface energy and band edges", "of": {"face": "(4 0 -1)", "terminations": ["2 S, with 2 Zr at 0.76 Å beneath it as cut", "CoS2, with Co at 0.14 Å beneath it as cut"]}, "method": {"name": "r²SCAN on a slab", "program": "dft", "known_error": "Magnets with a gap are untested, and on ten faces of other crystals ionisation energies were on average 0.8 eV too low in r²SCAN and 0.4 eV off in HSE06, and up to 1.7 and 1.1 too low."}, "notes": ["The slab was started in the crystal's magnetic order, and no other was tried at the face.", "The moments are sizes, for each element's outermost atoms, however deep those lie. Each is within a sphere whose radius is about 0.4 of its atom's shortest bond, so a change in that bond at the face changes the value by that alone.", "The cut parts a slightly buckled plane of atoms, and a face that ends in the whole plane can have very different values.", "The cut breaks 4.9 Zr–S (2.55 to 2.65 Å) and 2.4 Co–S (2.30 to 2.33 Å) bonds per nm², for the two new faces together.", "The slab's two sides differ, so its energy and stress are their means, and any pair of numbers is in the order of the terminations.", "The slab's atoms weren't shaken in DFT, so any distortion that orders the orbitals at the face may have been missed. In our tests with a U on six faces whose ions have a choice of orbitals, shaking lowered two surface energies, by 12 and 23%.", "The slab is bare and stoichiometric. A learned potential (PET-OMat) chose its cut and starting positions, from which r²SCAN relaxed it, with its middle held. A reconstruction may have been missed.", "The remaining notes are on the crystal's structure and ground state.", "r²SCAN's large moments can open a gap in a chalcogenide or pnictide of Fe, Co or Ni that is really a metal, as FeSe is, though a real gap may also be over twice as wide.", "r²SCAN can choose the wrong magnetic order, or give one to a crystal that really has none.", "r²SCAN puts the magnetic metals Cr, Fe and Co too low in energy beside many of their compounds, so this crystal's energy above the hull may be too high."], "caution": "Some of these results are doubtful; see the notes after them.", "values": {"mean_surface_energy_J_per_m2": 0.46, "ionisation_energy_eV": [5.0, 4.2], "electron_affinity_eV": [4.84, 4.03], "mean_tensile_surface_stress_averaged_over_directions_N_per_m": 0.2, "outer_atoms_move_out_from_slab_middle_A": [{"S": 0.03}, {"Co": -0.28, "S": -0.04}], "moment_within_spheres_of_topmost_atoms_μB": [{"Co": 1.43}, {"Co": 1.2}], "their_moment_within_spheres_in_the_crystal_μB": [{"Co": 0.98}, {"Co": 1.55}]}, "structure": {"cell": {"a": 13.263, "b": 3.669, "c": 6.32, "beta": 117.77}, "sites": [["Co", "2a", 0, 0, 0], ["Zr", "2a", 0.1778, 0, 0.4995], ["Zr", "2a", 0.6751, 0, 0.0109], ["S", "2a", 0.0517, 0, 0.7096], ["S", "2a", 0.3036, 0, 0.2956], ["S", "2a", 0.5441, 0, 0.2108], ["S", "2a", 0.8033, 0, 0.7916]], "relaxed_in": "r²SCAN", "starting_structure": "a calculated one from the Materials Project", "slab": {"atoms": 168, "thickness_A": 19.9, "surface_cell": {"a": 11.35, "b": 14.68, "gamma": 99.1}}}, "ground_state": {"method": "r²SCAN", "program": "dft", "energy_above_hull_meV_per_atom": 43, "magnetic_order": "ferromagnetic", "kind_of_order_is_decided_in_this_method": false}, "notes_on_the_results": {"notes": ["Those differ slightly, which adds to the error of any difference between the runs, and can by itself fail a check.", "A calculation of the band edges in HSE06 failed, since the slab's spins changed in one of its runs.", "The remaining notes are on the crystal's structure and ground state.", "The magnetic order is undecided, since an order that lay near or below parallel spins in rougher runs has no final run on this structure.", "A distortion to a lower symmetry strains the crystal by up to 0.3% and shifts atoms by up to 0.07 Å, which is averaged out in the structure that is given."]}, "run_times": {"this_property": ["The learned potential PET-OMat, first guess at the structure, which DFT may not use (28 atoms): 11 s on 4 vCPUs (AMD EPYC).", "The learned potential PET-OMat, screening and relaxations of candidate slabs, 4 runs: from 13 s (at most 96 atoms) to 4.7 min (at most 200 atoms, 8 faces) on 16 vCPUs, summing to 9.9 min.", "r²SCAN single point, 13 runs (spin-polarised): from 41 s (28 atoms, 60 k-points) to 12 min (84 atoms, 36 k-points, cell with vacuum) on 16 vCPUs, summing to 57 min.", "r²SCAN single point (168 atoms, 20 k-points, spin-polarised, cell with vacuum): 17 min on 32 vCPUs (Intel Xeon).", "r²SCAN relaxation in a fixed cell, 5 runs (spin-polarised, cell with vacuum): from 3.0 min (56 atoms, 8 k-points, 7 steps) to 12 min (168 atoms, 4 k-points, 5 steps) on 16 vCPUs (AMD EPYC), summing to 37 min.", "HSE06 single point with band energies, 2 runs (14 atoms, 36 k-points, bands at 7 k-points, spin-polarised): 86 to 90 s each on 16 vCPUs (AMD EPYC).", "PBEsol+U single point, 4 runs (14 atoms, 12 k-points, spin-polarised): 14 to 22 s each on 4 vCPUs (AMD EPYC), summing to 75 s.", "PBEsol+U search for the lowest filling of the orbitals (14 atoms, 12 k-points, spin-polarised, light settings): 2.4 min on 4 vCPUs (AMD EPYC).", "PBEsol+U single point (14 atoms, 12 k-points, spin-polarised): 30 s on 4 vCPUs (AMD EPYC).", "r²SCAN single point with band energies (14 atoms, 36 k-points, bands at 1 k-point, spin-polarised): 38 s on 4 vCPUs (AMD EPYC).", "r²SCAN single point with band energies, 2 runs (spin-polarised): 18 s (14 atoms, 80 k-points, bands at 1 k-point) and 18 min (168 atoms, 6 k-points, bands at 14 k-points, cell with vacuum) on 16 vCPUs (AMD EPYC).", "HSE06 single point, 2 runs (spin-polarised, cell with vacuum): 13 min (56 atoms, 8 k-points) and 40 min (112 atoms, 4 k-points) on 32 vCPUs (Intel Xeon).", "Together these used 71 vCPU-hours.", "These runs were for 2 cuts of its faces together."]}}